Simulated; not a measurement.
{"formula": "Cs2Fe(SO4)2·2H2O", "space_group": "P-1", "property": "refractive index and optical absorption", "method": {"name": "r²SCAN+U by independent particles, moved to HSE06's gap, without excitons, local fields, phonons or spin–orbit coupling", "program": "dft", "known_error": "We have no test on magnets, and in our tests on 54 other crystals with direct gaps over 1.2 eV, it missed the refractive index measured below the gap by 3% on average."}, "notes": ["In a magnet one shift for all transitions is crude, and those within an ion's own shell, which colour many such crystals, are missing.", "The onsets share the error of HSE06's gap. In our tests on 44 magnetic insulators of 3d metals, HSE06 missed the measured gap, mostly an edge of absorption, by 0.7 eV on average, and was usually too wide.", "The remaining notes are on the crystal's structure and ground state.", "In our tests on oxides, the gap in r²SCAN with a U missed measured ones by 0.5 eV on average, and was about as often too wide as too narrow.", "r²SCAN+U can choose the wrong magnetic order, or give one to a crystal that really has none."], "caution": "Some of these results are doubtful; see the notes after them.", "values": {"refractive_index_at_long_wavelengths": 1.59, "electronic_permittivity": 2.53, "refractive_index_at_589_nm": 1.6, "refractive_index_at_589_nm_by_polarisation": {"at 11° from c": 1.59, "at 51° from b": 1.6, "at 19° from a": 1.62}, "birefringence_at_long_wavelengths": 0.025, "birefringence_at_589_nm": 0.027, "abbe_number": 67, "onset_of_direct_absorption_at_1_per_μm_eV": 5.69, "onset_above_band_gap_eV": 1.33, "onset_of_direct_absorption_at_10_per_μm_eV": 6.23, "direct_absorption_at_589_nm_per_μm": 0, "efficiency_of_an_ideal_solar_cell_0.5_μm_thick_by_direct_absorption_percent": 0.0}, "structure": {"cell": {"a": 5.345, "b": 7.414, "c": 8.068, "alpha": 117.79, "beta": 90.37, "gamma": 108.04}, "sites": [["Cs", "2i", 0.3125, 0.6996, 0.2549], ["Fe", "1a", 0, 0, 0], ["H", "2i", 0.1447, 0.9003, 0.681], ["H", "2i", 0.1605, 0.1655, 0.3742], ["S", "2i", 0.3586, 0.6922, 0.7836], ["O", "2i", 0.0033, 0.0436, 0.288], ["O", "2i", 0.1532, 0.7486, 0.9053], ["O", "2i", 0.2562, 0.4567, 0.6522], ["O", "2i", 0.3933, 0.2481, 0.088], ["O", "2i", 0.412, 0.8181, 0.6811]], "relaxed_in": "r²SCAN+U (U = 2.5 eV on Fe)", "starting_structure": "a calculated one from the Open Quantum Materials Database"}, "ground_state": {"method": "r²SCAN+U", "program": "dft", "energy_above_hull_meV_per_atom": 3, "magnetic_order": "antiferromagnetic"}, "notes_on_the_results": {"notes": ["Every transition is moved up by 0.67 eV, which makes the least direct gap 4.36 eV, as in HSE06. That is also its band gap.", "The transition across r²SCAN+U's least direct gap is forbidden or nearly so: its Kane energy 2|p|²/m is under 0.01 eV. No transition at that point up to 3.0 eV higher has a mean Kane energy of 1 eV.", "Direct absorption that is under 1 per μm, but can still matter in a thick piece, begins at the least direct gap of 4.36 eV.", "Some polarisation reaches 1 per μm at 5.63 eV, but from 5.75 to 6.04 eV none does, and only at 6.29 eV do they all. The first polarisation lies at 3° from a and the last at 6° from c, 87° apart. In between, the strongest absorption falls back to 0.07 per μm, at 5.88 eV.", "Up to 11 eV, the mean ε₂, smoothed by 0.1 eV, has peaks of 0.43 at 6.3 eV and 0.32 at 6.9 eV.", "A weaker band lies below the main absorption, and the onset at 1 per μm may be either's.", "The remaining notes are on the crystal's structure and ground state.", "Started from a learned potential's guess instead, DFT relaxes the crystal into another form, with space group C2/m and 14.51 Å³ per atom, which is 7 meV per atom lower, and which the energy above the hull doesn't count."]}, "run_times": {"this_property": ["HSE06 single point with band energies (38 atoms, 12 k-points, bands at 7 k-points, spin-polarised): 2.2 min on 16 vCPUs (Intel Xeon).", "r²SCAN+U single point with independent-particle optics (38 atoms, 96 k-points, 233 bands, k·p interpolation between the k-points, spin-polarised): 5.6 min on 16 vCPUs (Intel Xeon).", "r²SCAN+U single point with independent-particle optics (38 atoms, 96 k-points, 1 k-point for the optics, 75 empty bands, spin-polarised): 3.9 min on 16 vCPUs (Intel Xeon).", "Together these used 3.1 vCPU-hours."]}}